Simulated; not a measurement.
{"formula": "WSe2", "space_group": "P6_3/mmc", "property": "point defect", "of": {"defect": "F on Se's site"}, "method": {"name": "r²SCAN+rVV10 supercell at one k-point, searched from several starting structures in PBEsol, corrected for its size, and set against HSE06's band edges, with the energies of the states that are stable or nearly so from a larger supercell of 114 atoms", "program": "VASP 6.6.1, with our DFT code for the band edges and the permittivity, and pydefect 0.10.1 for the correction", "known_error": "Twenty donors' levels were 0.15 eV from measured ones on average, but the seven deeper than 0.1 eV were 0.4 off and the worst 1.4; formation energies were 0.5 eV off for Schottky and Frenkel pairs, nearly all in halides, and a like calculation of neutral oxygen vacancies was 0.8 eV off; those tests had no larger supercell."}, "notes": ["Charges from +1 to −1 were calculated, in a supercell of 54 atoms whose images lie 9.9 Å apart. There, at one mean-value k-point, away from Γ, VASP relaxed eight defect structures with PBEsol, and then, with r²SCAN+rVV10, the best at each charge that the defect held. A relaxation stops, often at its first step in the second functional, once it is predicted to gain under 4 meV more in the first or 8 meV in the second, and that gain is counted. One that runs out of steps may have up to 50 meV left. The size correction (after Kumagai and Oba) uses a static permittivity of 6.4 to 14.6 by axis.", "F₂ is taken as no richer than at 1000 K and 1 bar, and all else is at 0 K.", "The remaining notes are on the crystal's structure and ground state.", "The gap in r²SCAN+rVV10 is typically 20 to 30% too narrow, by our tests."], "caution": "Some of these results are doubtful; see the notes after them.", "structure": {"cell": {"a": 3.3, "c": 13.149}, "sites": [["W", "2c", "1/3", "2/3", 0.25], ["Se", "4f", "1/3", "2/3", 0.6233]], "relaxed_in": "r²SCAN+rVV10", "starting_structure": "a measured one from the Crystallography Open Database"}, "values": {"host_band_gap_eV": 1.5, "stable_charges": [1, 0, -1], "transition_levels": [{"charges": "+1/0", "above_valence_band_eV": 0.82, "below_conduction_band_eV": 0.68}, {"charges": "0/-1", "above_valence_band_eV": 1.33, "below_conduction_band_eV": 0.17}], "formation_energy_with_fermi_level_at_valence_band_top_eV": {"+1": 1.21, "0": 2.03, "-1": 3.37}, "formation_energy_with_fermi_level_in_mid_gap_eV": 1.96, "growth_for_these_energies": {"favours_the_defect": "most", "chemical_potentials_from_elements_at_0_K_eV": {"F": -3.39, "Se": -0.92}, "in_equilibrium_with": ["elemental W", "solid WF₆ from the Materials Project"]}, "unpaired_electrons": {"+1": 0, "0": 1, "-1": 0}, "capture_of_a_carrier": {"charge_before": 0, "captures": "hole", "zero_phonon_line_eV": 0.82, "relaxation_energy_eV": 0.42, "mean_phonon_energy_meV": 19, "huang_rhys_factor": 22.2, "classical_barrier_to_nonradiative_capture_eV": 0.1, "emission_peak_if_radiative_eV": 0.4, "emission_width_at_300_K_eV": 0.35}}, "ground_state": {"method": "r²SCAN+rVV10", "program": "our DFT code", "energy_above_hull_meV_per_atom": 0, "magnetic_order": "none"}, "notes_on_the_results": {"notes": ["Aligned by the mean electrostatic potential, HSE06's valence-band top lies 0.18 eV below r²SCAN+rVV10's, and its conduction-band bottom 0.20 eV above r²SCAN+rVV10's, whose gap is 1.12 eV with the supercell's settings. These values leave out spin–orbit coupling, which narrows the ground state's gap by 0.08 eV. Unless it is said below, a deep level stays put while those edges move, so its depth changes by that edge's shift.", "With r²SCAN+rVV10, VASP also relaxed the states that are stable or nearly so in a larger supercell, of 114 atoms whose images lie 14.4 Å apart, and corrected them likewise. That changed their energies by −0.09 eV at +1, +0.02 eV at 0, +0.04 eV at 0 with the electron trapped and −0.11 eV at −1. The results include those changes, while the structures, the relaxation that follows a capture and any other state's energy are the first cell's. Counting from the valence-band top, the first cell alone gave (+1/0) at 0.71 eV; (0/−1) at 1.47 eV. A still larger cell might move (+1/0) and (0/−1) by up to as much again, either way.", "At a charge of +1, it has 3 W at 2.23 Å, where Se had 3 W at 2.53 Å, and lies 0.5 Å off the site. At a charge of 0, with one unpaired electron and 75% of the atoms' spin on one W, it has 2 W at 2.16 Å, where Se had 3 W at 2.53 Å, and lies 0.5 Å off the site. At a charge of −1, it has 2 W at 2.20 Å, where Se had 3 W at 2.53 Å, and lies 0.5 Å off the site.", "At a charge of 0 the defect can capture a hole from the valence-band top, which frees 0.82 eV. The atoms then move, by 3.5 amu^½ Å in mass-weighted distance, and give 0.42 eV to phonons, so the emission peaks at 0.40 eV. By the forces that set off that motion, the phonons' mean energy is 19 meV, and so the Huang–Rhys factor is 22. That makes the band 0.21 eV wide at half its height in the cold, and 0.35 eV at 300 K. The two states' parabolas cross 0.10 eV up, which is the classical barrier to capture without light. Any error in HSE06's gap passes into these energies. Stiff modes rule the phonons' mean energy, so the Huang–Rhys factor is a lower bound. In our tests in GaN, this method's emission peaks were 0.15 to 0.9 eV too low.", "The level (0/−1) lies inside r²SCAN's own conduction band, and would leave the gap if it moved with that edge to HSE06's. Only the nearest neighbours are listed, so longer bonds may be left out."]}, "run_times": {"this_property": ["Our DFT code, r²SCAN single point, 2 runs (6 atoms): 4 s (363 k-points) and 6 s (98 k-points) on 4 vCPUs.", "Our DFT code, r²SCAN single point with band energies, 3 runs (6 atoms): from 4 s (98 k-points, bands at 27 k-points) to 15 s (243 k-points, bands at 4 k-points) on 4 vCPUs, summing to 28 s.", "Our DFT code, HSE06 single point with band energies (6 atoms, 128 k-points, bands at 3 k-points): 21 s on 16 vCPUs (AMD EPYC).", "Our DFT code, r²SCAN DFPT Γ-point phonons, permittivity and Born charges with their ground state (6 atoms, 128 k-points, 128-point k-mesh for the density and further k-points of its own for the field's response): 44 s on 4 vCPUs (AMD EPYC 9R45).", "pydefect, finite-size charge corrections, 15 runs: 2 to 3 s each on 4 vCPUs, summing to 34 s.", "Its runs, timed or not, include those on the perfect crystal, and any on an element, but not those behind its hull of competing phases."]}}